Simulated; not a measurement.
{"formula": "Sr3Cu4", "space_group": "Cmcm", "property": "relaxed structure and formation energy", "method": {"name": "r²SCAN", "program": "dft", "known_error": "On alloys and other crystals with few anions or none in our tests, it missed measured formation enthalpies by 0.05 eV per atom and volumes by 1.5% on average. Its competing phases and elements may have used any of our builds. Put on one zero, their energies agreed within 0.13 meV per atom in nine of ten, but about one magnetic run in fifty ended in another state."}, "notes": ["A learned potential took the relaxation's first steps, and DFT finished it. No distortion of lower symmetry was looked for, except any that an order of spins or orbitals brings, so the crystal may be unstable against one.", "The hull is built from a list of measured and predicted phases of these elements, in the same method. Most of those were relaxed by a learned potential and then loosely by DFT, which in a few left the potential's cell as it was.", "In our tests the cohesive energies of 22 transition metals missed by 0.4 eV per atom on average, and a compound carries its elements' errors in proportion.", "The states at the Fermi level are averaged over about 0.1 eV.", "A label such as Sr1 counts that element's sites, in the structure's order.", "The formation energy is relative to fcc Sr (ferromagnetic in r²SCAN, unlike the real metal; the moments lower that metal by about 8 meV per Sr atom) and fcc Cu.", "Our list of phases has no other structure of this formula, so none was compared."], "values": {"formation_energy_eV_per_atom": -0.001, "energy_above_hull_meV_per_atom": 71, "cohesive_energy_eV_per_atom": 3.0, "band_gap_eV": 0.0, "states_at_fermi_level_per_eV_per_atom": 0.54, "unenhanced_sommerfeld_coefficient_mJ_per_K2_per_mol_of_atoms": 1.28, "density_g_per_cm3": 5.07, "volume_Å3_per_atom": 24.21, "magnetic_order": "none", "dimensions_of_bonding": 3, "is_polar": false, "nearest_neighbours_Å": {"Cu–Cu": 2.5, "Sr–Cu": 3.02}, "neighbours": {"Sr1": "9 Cu at 3.02 to 3.49 Å and 6 Sr (2 at 3.75 and 4 at 3.83 Å)", "Sr2": "9 Cu at 3.18 to 3.69 Å and 5 Sr (2 at 3.65, 1 at 3.75 and 2 at 3.83 Å)", "Cu1": "4 Cu at 2.53 Å and 8 Sr (2 at 3.31, 2 at 3.47 and 4 at 3.69 Å) [icosahedron]", "Cu2": "2 Cu at 2.70 Å (123° apart) and 7 Sr (2 at 3.02, 4 at 3.18 and 1 at 3.49 Å)", "Cu3": "4 Cu (1 at 2.50, 2 at 2.53 and 1 at 2.70 Å) and 6 Sr at 3.20 to 3.32 Å"}, "lowest_mixture_of_other_formulas": [{"formula": "SrCu", "space_group": "P6_3/mmc", "share_of_atoms": 0.714, "formation_energy_eV_per_atom": -0.076, "structure_is_from": "the Materials Project"}, {"formula": "SrCu3", "space_group": "R-3m", "share_of_atoms": 0.286, "formation_energy_eV_per_atom": -0.062, "structure_is_from": "OQMD"}], "energy_above_that_mixture_meV_per_atom": 71}, "structure": {"cell": {"a": 4.395, "b": 11.135, "c": 13.849}, "sites": [["Sr", "4c", 0, 0.016, 0.25], ["Sr", "8f", 0, 0.2679, 0.6043], ["Cu", "4a", 0, 0, 0], ["Cu", "4c", 0, 0.3298, 0.25], ["Cu", "8f", 0, 0.4462, 0.0792]], "relaxed_in": "r²SCAN", "before_relaxation": {"source": "a calculated one from the Alexandria database", "space_group": "Cmcm", "cell": {"a": 4.498, "b": 11.12, "c": 13.791}, "sites": [["Sr", "4c", 0, 0.0154, 0.25], ["Sr", "8f", 0, 0.2698, 0.6041], ["Cu", "4a", 0, 0, 0], ["Cu", "4c", 0, 0.3278, 0.25], ["Cu", "8f", 0, 0.4436, 0.081]]}}, "notes_on_the_results": {"notes": ["The relaxed crystal is itself among the listed phases, one from Alexandria.", "No lower state came from starting with parallel or opposed spins."]}, "run_times": {"relaxation_and_ground_state": ["The learned potential PET-MAD, first guess at the structure, which DFT may not use (14 atoms): 13 s on 4 vCPUs (Intel Xeon).", "r²SCAN single point, 8 runs: from 28 s (14 atoms, 96 k-points, spin-polarised, light settings) to 3.9 min (28 atoms, 48 k-points, spin-polarised, light settings) on 4 vCPUs, summing to 10 min.", "r²SCAN single point, 2 runs: 11 s (14 atoms, 288 k-points) and 26 s (28 atoms, 48 k-points, spin-polarised, light settings) on 16 vCPUs (AMD EPYC).", "r²SCAN single point (14 atoms, 96 k-points, spin-polarised, light settings): 3 s on one H100 GPU.", "r²SCAN relaxation (14 atoms, 180 k-points, 4 steps): 10 s on 16 vCPUs (AMD EPYC).", "r²SCAN single point with band energies (14 atoms, 180 k-points, bands at 150 k-points): 18 s on 16 vCPUs (AMD EPYC).", "Together these used 59 vCPU-minutes and 3 s of an H100."]}}